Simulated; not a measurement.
{"formula": "Ca2Rh3Sb", "space_group": "R-3m", "property": "orbital make-up of the electronic states", "method": {"name": "r²SCAN, with Löwdin's projections of the states", "program": "our DFT code", "known_error": "In our tests on 61 crystals, our DFT code and VASP agreed within 0.05 eV on a centre and 1 point on a share nine times in ten, but another choice of orbitals often changes a share by 10 to 60% of itself, and typically moves a centre by 0.1 eV, or by 0.3 for an early metal's d and 0.7 for a metal's p."}, "notes": ["Our DFT code projects the states on free atoms' orbitals, made orthogonal by Löwdin's method, and our own script averages over energy, so counts and shares are approximate.", "A shell's centre is the mean energy of the middle 80% of its filled states, over all its element's atoms, and its marks are the means around their 10% and 90% points. Its count includes its share of the bonds, so a formally empty shell has one too.", "Energies are from the Fermi level, and states are counted down to −12 eV, or −17 for Sb 5s and Sb 5p. A shell may have gaps between its marks, so its centre is a mean and needn't be a level. Weight in a distant band can pull a mark far out, and the centre too.", "Densities of states are of both spins, and are converged to about 5%, except beside narrow peaks and in dips. Those at the Fermi level are averaged over about 0.1 eV, so beside a steep edge they take in its tail.", "The rest of the states lies in shells that aren't named, such as most elements' outer s, or in no orbital, as between the atoms. Most metals' empty p shells aren't projected on, so their neighbours' counts and shares take in part of that weight.", "The empty d shell of Ca is projected on for the shares, and not for the counts.", "The d shell of Ca is wide enough to take in part of the neighbours' states, so its weight at the Fermi level can be too high.", "These states are calculated without spin–orbit coupling, which would split Sb 5p."], "values": {"filled_shells": {"Rh 4d": {"electrons_per_atom": 8.7, "centre_eV": -2.08, "lower_mark_eV": -3.9, "upper_mark_eV": -0.7}, "Sb 5s": {"electrons_per_atom": 1.5, "centre_eV": -10.57, "lower_mark_eV": -11.0, "upper_mark_eV": -6.6}, "Sb 5p": {"electrons_per_atom": 3.7, "centre_eV": -4.1, "lower_mark_eV": -5.6, "upper_mark_eV": -1.3}}, "states_at_the_fermi_level_per_eV_per_atom": 0.52, "mean_states_per_eV_per_atom_in_ranges_from_the_fermi_level": {"−1.5 to 0 eV": 1.12, "−0.3 to 0 eV": 0.54, "0 to 0.3 eV": 0.49, "0 to 1.5 eV": 0.45}, "shares_at_the_fermi_level_percent": {"Rh 4d": 64, "Sb 5p": 11, "Ca 3d": 9, "Sb 5s": 1, "the rest": 15}, "states_at_the_fermi_level_per_eV_per_atom_of_its_element": {"Ca 3d": 0.14, "Rh 4d": 0.67, "Sb 5s": 0.022, "Sb 5p": 0.35}}, "structure": {"cell": {"a": 5.626, "c": 12.497}, "sites": [["Ca", "6c", 0, 0, 0.3737], ["Rh", "9d", 0.5, 0, 0.5], ["Sb", "3a", 0, 0, 0]], "relaxed_in": "r²SCAN", "starting_structure": "a calculated one from the Alexandria database"}, "ground_state": {"method": "r²SCAN", "program": "our DFT code", "energy_above_hull_meV_per_atom": 0, "magnetic_order": "none"}, "notes_on_the_results": {"notes": ["Within 1.5 eV of the Fermi level the density of states, per eV and atom and averaged over about 0.1 eV, is highest (1.65) at −0.95 eV. Within 1.5 eV of the Fermi level it is lowest (0.35) at +0.65 eV."]}, "run_times": {"this_property": ["Our DFT code, r²SCAN single point with density of states, 2 runs (6 atoms, 8×8×8 k-mesh, 15×15×15 k-mesh for the density of states): 13 to 15 s each on 16 vCPUs (AMD EPYC).", "Of these, the runs added for the analysis of the shells (methods run: r²SCAN) used 4.0 vCPU-minutes.", "Of these, the runs added for the analysis of the Fermi level (methods run: r²SCAN) used 3.5 vCPU-minutes.", "A calculation may also rest on runs that weren't added for it."]}}